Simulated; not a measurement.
{"formula": "Sc4Bi3", "space_group": "I-43d", "property": "orbital make-up of the electronic states", "method": {"name": "r²SCAN+rVV10, with Löwdin's projections of the states", "program": "our DFT code", "known_error": "In our tests on 61 crystals, our DFT code and VASP agreed within 0.05 eV on a centre and 1 point on a share nine times in ten, but another choice of orbitals often changes a share by 10 to 60% of itself, and typically moves a centre by 0.1 eV, or by 0.3 for an early metal's d and 0.7 for a metal's p."}, "notes": ["Our DFT code projects the states on free atoms' orbitals, made orthogonal by Löwdin's method, and our own script averages over energy, so counts and shares are approximate.", "A shell's centre is the mean energy of the middle 80% of its filled states, over all its element's atoms, and its marks are the means around their 10% and 90% points. Its count includes its share of the bonds, so a formally empty shell has one too.", "Energies are from the Fermi level, and states are counted down to −17 eV. A shell may have gaps between its marks, so its centre is a mean and needn't be a level. Weight in a distant band can pull a mark far out, and the centre too.", "Densities of states are of both spins, and are converged to about 5%, except beside narrow peaks and in dips. Those at the Fermi level are averaged over about 0.1 eV, so beside a steep edge they take in its tail.", "The rest of the states lies in shells that aren't named, such as most elements' outer s, or in no orbital, as between the atoms. Most metals' empty p shells aren't projected on, so their neighbours' counts and shares take in part of that weight.", "The d shell of Sc is wide enough to take in part of the neighbours' states, so its weight in the filled states and at the Fermi level can be too high.", "These states are calculated without spin–orbit coupling, which would split Bi 6p.", "The remaining notes are on the crystal's structure and ground state.", "r²SCAN+rVV10 can give a metal moments that are too large, or that the real one lacks, and can choose the wrong order."], "structure": {"cell": {"a": 8.871}, "sites": [["Sc", "16c", 0.0794, 0.0794, 0.0794], ["Bi", "12a", 0.375, 0, 0.25]], "relaxed_in": "r²SCAN+rVV10", "starting_structure": "a calculated one, made by putting other elements into a structure from the Materials Project or the Crystallography Open Database and relaxing it with the learned potential PET-OMat"}, "values": {"filled_shells": {"Sc 3d": {"electrons_per_atom": 1.9, "centre_eV": -1.94, "lower_mark_eV": -5.8, "upper_mark_eV": -0.3}, "Bi 6s": {"electrons_per_atom": 1.7, "centre_eV": -11.58, "lower_mark_eV": -12.1, "upper_mark_eV": -10.2}, "Bi 6p": {"electrons_per_atom": 4.0, "centre_eV": -3.18, "lower_mark_eV": -4.9, "upper_mark_eV": -1.7}}, "states_at_the_fermi_level_per_eV_per_atom": 0.33, "mean_states_per_eV_per_atom_in_ranges_from_the_fermi_level": {"−1.5 to 0 eV": 0.37, "−0.3 to 0 eV": 0.39, "0 to 0.3 eV": 0.58, "0 to 1.5 eV": 0.95}, "shares_at_the_fermi_level_percent": {"Sc 3d": 80, "Bi 6p": 11, "Bi 6s": 1, "the rest": 8}, "states_at_the_fermi_level_per_eV_per_atom_of_its_element": {"Sc 3d": 0.47, "Bi 6s": 0.005, "Bi 6p": 0.087}}, "ground_state": {"method": "r²SCAN+rVV10", "program": "our DFT code", "energy_above_hull_meV_per_atom": 16, "magnetic_order": "ferromagnetic"}, "notes_on_the_results": {"notes": ["Within 1.5 eV of the Fermi level the density of states, per eV and atom and averaged over about 0.1 eV, is highest (1.45) at +1.35 eV. Within 1.5 eV of the Fermi level it is lowest (0.067) at −0.95 eV."]}, "run_times": {"this_property": ["Our DFT code, r²SCAN+rVV10 single point with density of states (14 atoms, 6×6×6 k-mesh, 11×11×11 k-mesh for the density of states, spin-polarised): 76 s on 16 vCPUs (AMD EPYC)."]}}